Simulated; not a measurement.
{"subject": "Diffusion of one N adatom on Zr(0001)", "series": ["Adatoms on Zr(0001), in which the adatom changes", "N adatoms on metals' close-packed faces, in which the substrate's metal changes"], "substrate": "The cell has Zr₆₄ and one adatom, in 12.74 × 12.74 Å at 60°, and is 22.8 Å high. It was cut from the hcp crystal (a = 3.185 Å in PBEsol, and r²SCAN+rVV10's c/a of 1.589), with close-packed rows along x, and its lowest 32 atoms are held. The clean slab was relaxed in each semilocal method, also from one random shake, which found nothing lower by over 0.02 eV. No other reconstruction was tried, whatever the real face does.", "method": {"PBEsol": "Plane-wave PAW in the DFT code, with a cutoff of 510 eV (the middle of a smooth one), 3 × 3 k-points centred on Γ, Gaussian smearing of 0.15 eV extrapolated to zero, and a dipole correction. Sites and saddles were run without spin, unless a test of each found a lower magnetic state. Each site and saddle is converged to 0.03 eV/Å on DFT's own forces, and each saddle's DFT curvature along its path is negative or nearly zero, unless a doubt says otherwise. Forces had an SCF tolerance of 1e-6 eV an atom, which is looser than the default. Each energy had the default, and the program's search for lower electronic states. In a magnetic slab that search keeps the order of the slab's moments.", "r²SCAN+rVV10": "Converged in the same way at its own lattice constant (+1.5%), with a cutoff of 510 eV. Its points began at PBEsol's, and it had no search of its own for other sites or paths.", "RPBE": "Converged in the same way at its own lattice constant (+2.4%), with a cutoff of 510 eV. Its points began at PBEsol's, and it had no search of its own for other sites or paths.", "search": "The learned potential PET-MAD-S v1.6.0 and then PET-OMAD-S v1.0.0, corrected to this case's 22 PBEsol points, proposed the structures. From 6 unlike places it found 3 sites and traced 3 paths between sites. Exchange with the surface's atoms isn't covered. Every energy here is DFT's, but which sites a saddle joins, and the stability of each point in other directions, rest on that corrected potential.", "left_out": "The energies have no zero-point or thermal part, and no spin–orbit coupling. The cell is neutral, and the surface has no defects but those named."}, "known_errors": ["Against 87 measured barriers on flat faces, mostly of metals, r²SCAN+rVV10's median error is 26% (0.08 eV), more often too high than too low, which misses our mark of 20%. Between cases that share an adatom or a substrate and differ by over 0.1 eV, it has the right order in 169 of 186 pairs, with a mean error of 47% of the mean difference. The measurements have errors too, and those of different laboratories sometimes differ severalfold. On the 67 that all three have, the median errors are 25% in r²SCAN+rVV10, 26% in PBEsol and 19% in RPBE.", "Against 26 measured adsorption energies of metal atoms, nearly all on metals, r²SCAN+rVV10's median error is 26% (0.53 eV; always guessing the measured median gives 15%), and it binds too strongly in 21. That misses our mark of 10%.", "A harder search from other starts, begun on another potential, was made for 24 random cases of this sort. It changed none of 31 barriers by over 0.03 eV, and 2 more had a value in only one of the searches. Rearranged structures are only met by chance, and it met one over 0.1 eV below the usual search's lowest in 1 of those cases. In one its lowest site was 1.6 eV (20%) higher.", "In 15 random cases on flat metals, two more layers with a finer k-mesh and more vacuum changed barriers by a mean of 0.01 eV (2% of their mean size) and at most 0.03 eV, and adsorption energies by a mean of 0.04 eV (1% or less of their mean size) and at most 0.14 eV. In 1 case the larger cell gave no barrier. In one more the two cells' lowest sites were unlike structures, 2.8 eV apart.", "In 11 random cases on flat metals, a wider cell changed barriers by a mean of 0.01 eV (3% of their mean size) and at most 0.07 eV, and adsorption energies by a mean of 0.04 eV (1% of their mean size) and at most 0.11 eV. In one more the two cells' lowest sites were unlike structures, 1.1 eV apart."], "meanings": "An adsorption energy is from the clean slab and the free atom, and is negative where the atom binds. A barrier for hopping is the highest saddle on the lowest route that was found from the adatom's lowest site to a copy of it, less that site's energy. A structure counts as rearranged, and not as a site, if an atom of the slab has left its place, or if the adatom lies over 2 Å below where it would touch the slab from above (by covalent radii).", "doubts": ["Some of these results are doubtful; see the notes after them."], "energies_eV": {"barrier for hopping, in the easiest direction": {"PBEsol": 0.761, "r²SCAN+rVV10": 0.889, "RPBE": 0.941}, "adsorption energy": {"PBEsol": -8.527, "r²SCAN+rVV10": -7.953, "RPBE": -7.751}, "adsorption energy in the rearranged structure": {"PBEsol": -9.206}}, "agreement_between_methods": ["The barrier for hopping spans 0.180 eV among these 3 methods, or 21% of their mean size.", "The adsorption energy spans 0.776 eV among these 3 methods, or 10% of their mean size.", "They agree on the sign of each energy that more than one of them gives."], "rates_per_second": {"about": "At 25, 100, 250 and 400 °C, for crossing one copy of that saddle from the site that its barrier counts from, by transition-state theory with no tunnelling or recrossing. Every method takes PBEsol's prefactors, which treat the adatom alone, on a held slab, as a quantum harmonic oscillator. The prefactors haven't been checked against measurements, and an error of 0.1 eV in a barrier changes a rate 49-fold at 25 °C and 5.6-fold at 400 °C.", "hopping, in the easiest direction": {"prefactor": "2.0e13, 1.8e13, 1.7e13, 1.6e13 (from vibrations of 14.0, 14.7 and 14.7 THz at the site, and 12.2 and 16.0 THz across the saddle)", "PBEsol": "2.7e0, 9.6e2, 7.9e5, 3.3e7", "r²SCAN+rVV10": "1.8e-2, 1.8e1, 4.6e4, 3.6e6", "RPBE": "2.4e-3, 3.5e0, 1.4e4, 1.5e6", "fastest_over_slowest": "1.1e3, 2.7e2, 54, 22"}}, "routes_in_PBEsol": {"barrier for hopping, in the easiest direction": "Routes of this height span the whole plane. On the corrected potential one of them has 4 moves, of 1.5, 0.6, 0.6 and 1.5 Å, and advances by (3.2, 0.0) Å."}, "sites_and_saddles_in_PBEsol": {"lowest site": {"place": "an fcc hollow (above no atom of the second layer)", "nearest_neighbours_A": "3 Zr at 2.03", "height_over_the_clean_slab's_outermost_atom_A": 1.06, "most_displaced_atom_of_the_slab": "Zr, by 0.19 Å", "adatom's_Hirshfeld_moment_muB": 0.0, "change_in_the_work_function_eV": 0.0, "atoms_around_the_adatom_A": "N 0.00 0.00 0.00; Zr -1.58 0.92 -0.87; Zr 0.00 -1.83 -0.87; Zr 1.58 0.91 -0.87; Zr 3.22 -1.86 -1.11; Zr -3.22 -1.86 -1.11; Zr 0.00 3.72 -1.11; Zr 1.58 -0.91 -3.45; Zr -1.58 -0.91 -3.45; Zr 0.00 1.83 -3.45"}, "saddle of the hop": {"energy_over_the_lowest_site_eV": 0.761, "place": "a bridge", "nearest_neighbours_A": "2 Zr at 2.06, 1 Zr at 2.27", "height_over_the_clean_slab's_outermost_atom_A": 0.79, "most_displaced_atom_of_the_slab": "Zr, by 0.56 Å", "adatom's_Hirshfeld_moment_muB": 0.0, "change_in_the_work_function_eV": -0.1, "adatom's_rough_share_of_the_motion_along_the_path": 0.54, "atoms_around_the_adatom_A": "N 0.00 0.00 0.00; Zr -0.80 -1.64 -0.96; Zr 1.02 1.50 -0.96; Zr -1.91 1.10 -0.54; Zr 2.10 -1.22 -0.53; Zr 0.78 -0.45 -3.32; Zr -2.42 -0.45 -3.23; Zr -0.82 2.32 -3.23"}, "other site 1": {"energy_over_the_lowest_site_eV": 0.015, "place": "an hcp hollow (above an atom of the second layer)", "nearest_neighbours_A": "3 Zr at 2.03, 1 Zr at 2.37", "height_over_the_clean_slab's_outermost_atom_A": 0.2, "most_displaced_atom_of_the_slab": "Zr, by 0.26 Å", "adatom's_Hirshfeld_moment_muB": 0.0, "change_in_the_work_function_eV": -0.09, "atoms_around_the_adatom_A": "N 0.00 0.00 0.00; Zr -1.75 -1.01 -0.03; Zr 0.00 2.03 -0.03; Zr 1.75 -1.01 -0.03; Zr 0.00 0.00 -2.37; Zr -3.23 1.86 -0.29; Zr 0.00 -3.73 -0.29; Zr 3.23 1.87 -0.29; Zr 3.15 -0.04 -2.63; Zr -1.61 -2.71 -2.63; Zr 1.54 2.74 -2.63; Zr 1.61 -2.71 -2.62; Zr -1.54 2.74 -2.63; Zr -3.15 -0.04 -2.63"}, "rearranged structure": {"energy_over_the_lowest_site_eV": -0.68, "place": "beneath the surface", "nearest_neighbours_A": "3 Zr at 2.19, 3 Zr at 2.20", "height_over_the_clean_slab's_outermost_atom_A": -1.17, "most_displaced_atom_of_the_slab": "Zr, by 0.11 Å", "adatom's_Hirshfeld_moment_muB": 0.0, "change_in_the_work_function_eV": -0.01, "atoms_around_the_adatom_A": "N 0.00 0.00 0.00; Zr 0.00 -1.79 1.27; Zr -1.55 0.90 1.27; Zr 1.55 0.89 1.27; Zr 1.57 -0.91 -1.25; Zr 0.00 1.81 -1.25; Zr -1.57 -0.91 -1.25; Zr 3.17 1.83 -1.23; Zr -3.17 1.83 -1.23; Zr 0.00 -3.66 -1.23; Zr 3.21 -1.85 1.13; Zr -3.21 -1.85 1.13; Zr 0.00 3.70 1.13"}}, "clean_surface": {"work_function_eV": {"PBEsol": 4.28, "r²SCAN+rVV10": 4.06, "RPBE": 4.03}, "top_layer's_d_band_centre_from_the_Fermi_level_eV": {"PBEsol": {"Zr": 1.35}}, "largest_Hirshfeld_moment_of_an_atom_muB": {"PBEsol": 0.0, "r²SCAN+rVV10": 1.06, "RPBE": 0.62}}, "free_atom": {"moment_muB": {"PBEsol": 3.0, "r²SCAN+rVV10": 3.0, "RPBE": 3.0}}, "notes_on_the_results": {"doubts": ["The search met a structure in which the atom has gone beneath the surface, or displaced or reacted with its atoms, and which is 0.68 eV lower in PBEsol. So any barriers are those of a metastable adatom, and the barrier to that structure, which wasn't calculated, may be lower.", "For the lowest site, saddle of the hop, other site 1 and clean slab, the program warned in RPBE that it couldn't confirm the electronic state as the lowest.", "The clean slab is magnetic in r²SCAN+rVV10 (up to 1.06 μB on an atom) and RPBE (up to 0.62 μB on an atom), but not in PBEsol. That magnetism may be an error of the functional, which its values then carry."]}, "run_times": ["r²SCAN+rVV10 relaxation of a bulk metal in the DFT code (2 atoms): 15 s on 8 vCPUs (AMD EPYC).", "r²SCAN+rVV10 relaxation of a clean slab (64 atoms): 4,417 s on 16 vCPUs (AMD EPYC).", "PBEsol relaxation of a bulk metal in the DFT code (2 atoms): 10 s on 8 vCPUs (AMD EPYC).", "PBEsol relaxation of a clean slab, 2 runs (64 atoms): 70 to 541 s each on 16 vCPUs (AMD EPYC).", "search for sites and paths on the learned potential PET-MAD-S v1.6.0 (65 atoms): 143 s on 8 vCPUs (AMD EPYC).", "PBEsol single points that steer the search in the DFT code, 3 runs (65 atoms): 12 to 18 s each on one H100.", "search for sites and paths on the learned potential PET-OMAD-S v1.0.0, corrected to the DFT points so far, 3 runs (65 atoms): 90 to 360 s each on 8 vCPUs (AMD EPYC, Intel Xeon).", "PBEsol points that settle a minimum, and its search for lower states, in the DFT code, 3 runs (65 atoms): 40 to 41 s each on one H100.", "PBEsol points that settle a saddle, and its search for lower states, in the DFT code (65 atoms): 46 s on one H100.", "PBEsol single point of a clean slab, with the search for lower states, in the DFT code (64 atoms): 24 s on one H100.", "PBEsol states of a free atom in the DFT code (1 atoms): 15 s on 8 vCPUs (AMD EPYC).", "PBEsol single points for the adatom's vibrations in the DFT code, 2 runs (65 atoms): 20 to 25 s each on one H100.", "r²SCAN+rVV10 single point of a clean slab, with the search for lower states, in the DFT code (64 atoms): 2,544 s on 16 vCPUs (AMD EPYC 9755).", "r²SCAN+rVV10 states of a free atom in the DFT code (1 atoms): 41 s on 8 vCPUs (AMD EPYC).", "r²SCAN+rVV10 points that settle a minimum, and its search for lower states, in the DFT code, 2 runs (65 atoms): 101 to 113 s each on one H100.", "r²SCAN+rVV10 points that settle a saddle, and its search for lower states, in the DFT code (65 atoms): 115 s on one H100.", "RPBE relaxation of a bulk metal in the DFT code (2 atoms): 9 s on 8 vCPUs (AMD EPYC).", "RPBE relaxation of a clean slab, 2 runs (64 atoms): 153 to 916 s each on 16 vCPUs (Intel Xeon).", "RPBE single point of a clean slab, with the search for lower states, in the DFT code (64 atoms): 42 s on one H100.", "RPBE states of a free atom in the DFT code (1 atoms): 16 s on 8 vCPUs (AMD EPYC).", "RPBE points that settle a minimum, and its search for lower states, in the DFT code, 2 runs (65 atoms): 50 to 52 s each on one H100.", "RPBE points that settle a saddle, and its search for lower states, in the DFT code (65 atoms): 86 s on one H100."]}